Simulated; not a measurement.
{"film": "amorphous In–Ga–Zn oxide (In:Ga:Zn = 4:2:3)", "defect": "one H in an oxygen vacancy", "method": "Plane-wave PAW DFT in VASP 6.6.1, with the potentials In_d, Ga_d_GW, Zn, O and H, at 450 eV, in a periodic amorphous cell of about 72 metal atoms, made self-consistent at the one k-point (¼, ¼, ¼). Each run begins with a rough one in PBEsol, which in a charged cell gives a BRMIX warning, as it starts from neutral atoms. Every run is a single point at a structure that r²SCAN relaxed in our DFT code, in a cell that a learned potential had quenched. A defect's structure is a minimum from a search about one site. It needn't be the lowest there, nor its charge the stable one. The cell has one defect for about 100 O, and a uniform background cancels any charge. Its O are matched to the perfect film's by the least movement, which also names any vacant site, and a distance from the defect is from the nearest of that site and its H. r²SCAN and LAK are meta-GGAs, and HSE06 is a screened hybrid. A shift is a core electron's binding energy, as XPS sees it, less its element's mean in the perfect cell. An initial-state shift has no hole, and is that of the depth of r²SCAN's 1s level, for the metals too. A shift with the hole comes from the cost in total energy of taking an electron from one atom's O 1s, In 3d, Ga 2p or Zn 2p shell and out of the cell, while the valence electrons relax, without spin, and the atoms and the other core electrons are held. That cost less the 1s level's depth is set against its mean over eight O, or two atoms of that metal, drawn at random from the perfect cell, and the difference is added to the initial-state shift. A defect's cell is aligned with the perfect one on the levels of the half of the atoms that lie furthest from the defect. The atoms described are any hydroxyl's O, the nearest metal to any H on metal and, where electrons are trapped, the nearby metal or pair of metals whose spheres gain most s electrons in r²SCAN. Beside an H, those must also match the metals that hold the electrons in our DFT code. If that leaves no O or no metal, the most changed one is added, which is that within 4 Å whose 1s level the defect moves most, up or down. In, Ga and Zn count as bonded to O within 2.65, 2.35 and 2.5 Å, and to H within 2.45, 2.2 and 2.25, and H to O within 1.3.", "film's_making": "The film is modelled by 6 cubic, periodic and stoichiometric cells of 168 atoms, with no surface and no hydrogen of their own. A learned potential cooled each from a melt, at 10 K/ps from 1,900 to 700 K, at no pressure. 2 more of this film's cells were dropped for beginning to crystallise. r²SCAN relaxed the cells to zero pressure, though a cube keeps a shear stress of about 1 GPa, and aged them: it put a vacancy (neutral, and +2) or a proton at each O, or a hydride beside each metal atom, relaxed, undid that and relaxed again, and kept any form that was over 0.04 eV lower with no O–O or metal–metal bond. A wider search can still find lower ones. A sputtered or ALD film isn't made so, and its structure may differ.", "known_errors": "An initial-state shift can have the wrong sign beside a defect: in our first 450 or so defects, r²SCAN's hole added 0.4 to 1.0 eV at a hydroxyl, and took 0.3 to 1.0 eV from a metal with trapped electrons, 0.2 ± 0.1 from a hydride's metal and 0.1 ± 0.2 from an O beside a vacancy. Beside a charged defect that was alone, with no free carriers, the shifts would be roughly 0.2 eV higher for each positive charge and lower for each negative one, which can be 100% of them, and that isn't added. The few drawn atoms leave the zero of the shifts with a hole unsure by about 0.04 eV, or 8% of a shift of 0.5 eV. In five defects' cells, a cutoff of 600 eV or four k-points moved r²SCAN's shifts by at most 0.01 eV, or 2% of their mean size. Between gases, such shifts were within about 5% of those of PySCF with all electrons, though each metal had only two or three gases. No larger cell was tried, and no second code has repeated a film.", "lab_check": "Against hydroxyls' measured O 1s shifts in eight crystalline hydroxides and oxyhydroxides, r²SCAN's were 14% (0.16 eV) off on average, mostly too small, which passes our bar of 25%. LAK's and HSE06's were 12% off. In amorphous InGaZnO₄, ZnGa₂O₄ and ZnAl₂O₄, seven separations of O 1s from a metal's line, less the same in that metal's own oxide, were 92% (0.23 eV) off in r²SCAN, which misses that bar, though the sources themselves scatter by 0.1 to 0.3 eV. The shifts of metal–metal bonds in GaSe and InSe had the right sign and were 33% too small, but are too few for a test. No shift at a vacancy or a hydride was checked.", "series": "XPS shifts: single H atoms in oxygen vacancies in amorphous In–Ga–Zn oxide (In:Ga:Zn = 4:2:3)", "cell": {"name": "cell 5, site 96", "atoms_with_no_defect": "In32 Ga16 Zn24 O96", "side_Å": 12.91, "film's_density_g/cm³": 6.04}, "charge": "−1", "hydrogen_is": "H on metal", "metals_about_the_vacant_site_in_the_perfect_film": "In2Ga", "atoms_within_4_Å_of_the_defect_or_described_below,_by_their_numbers_in_this_cell,_xyz_in_Å": "the vacant site: -0.16 -0.27 0.16; H 167: 0.00 0.00 0.00; Ga 39: 1.41 -0.24 0.87; In 19: -1.08 1.56 -0.41; O 154: 2.17 -0.76 -1.12; O 162: 0.76 0.52 2.48; Zn 71: -1.21 0.05 2.59; O 76: -2.31 1.07 1.25; O 89: 0.53 2.02 -1.84; O 96: 1.76 -1.98 1.28; O 161: 0.55 2.83 0.78; O 99: 2.71 1.18 0.64; O 113: -2.58 0.41 -1.56; In 17: 1.51 0.31 -2.79; Ga 35: 1.97 2.47 -0.59; O 166: -0.87 -1.78 2.95; O 121: -0.41 -0.34 -3.28; O 97: -3.08 -2.04 0.54; Zn 50: 2.10 -2.73 -0.72; O 106: 0.66 -3.01 -1.94; Ga 44: 1.05 2.33 2.61; Ga 45: -0.72 -2.15 -2.92; In 6: -3.85 -0.12 0.04; In 16: -2.38 -3.13 -1.10", "about_this_form": ["A wider search in r²SCAN has since found a lower form at this site and charge.", "In r²SCAN this form's highest filled level lies over the conduction edge or within 0.3 eV of it, so in a larger cell the band may take its electrons.", "Its H is bonded as at charge +1, and metals nearby trap the two further electrons. Except in Ga-rich films with no In, such forms nearly always lie over their site's form at +1 in HSE06, even with the Fermi level at the conduction edge.", "The film doesn't go back once this defect is undone, so its changes include a lasting rearrangement."], "atoms": [{"line": "O 1s of atom 166", "is": "the most changed O within 4 Å", "neighbours_(and_how_many_O_each_metal_has)": "Zn at 1.89 Å (4 O), Zn at 1.94 Å (4 O), In at 2.02 Å (6 O)", "from_the_defect_Å": 3.25, "in_the_perfect_film": "Zn at 2.03 Å (4 O), Zn at 2.09 Å (4 O), In at 2.10 Å (6 O), In at 2.20 Å (6 O)", "moved_from_there_Å": 0.33, "initial-state_shift_in_r²SCAN_eV": -1.23, "of_which_the_change_from_the_perfect_film_eV": -0.89, "shift_with_the_hole_eV": {"r²SCAN": -1.24, "LAK": -1.28, "HSE06": -1.31}}, {"line": "Ga 2p of atom 39", "is": "the nearest metal to an H on metal", "neighbours": "O at 1.82, 1.89, 1.94 and 2.19 Å; H at 1.68 Å; nearest metal Zn at 3.03 Å", "from_the_defect_Å": 1.68, "in_the_perfect_film": "O at 1.83, 1.85, 1.88 and 1.89 Å; nearest metal Zn at 3.04 Å", "moved_from_there_Å": 0.17, "initial-state_shift_in_r²SCAN_eV": 0.29, "of_which_the_change_from_the_perfect_film_eV": 0.29, "shift_with_the_hole_eV": {"r²SCAN": 0.09, "LAK": 0.1, "HSE06": 0.1}}, {"line": "In 3d of atom 16", "is": "a metal with a share of the trapped electrons", "neighbours": "O at 2.06, 2.09 and 2.24 Å; nearest metal Ga at 2.66 Å", "from_the_defect_Å": 3.84, "in_the_perfect_film": "O at 2.06, 2.11, 2.14, 2.20, 2.27 and 2.57 Å; nearest metal Ga at 3.11 Å", "moved_from_there_Å": 2.38, "s_electrons_gained_in_r²SCAN": 0.2, "initial-state_shift_in_r²SCAN_eV": 0.02, "of_which_the_change_from_the_perfect_film_eV": 0.25, "shift_with_the_hole_eV": {"r²SCAN": -0.57, "LAK": -0.61, "HSE06": -0.62}}, {"line": "Ga 2p of atom 45", "is": "a metal with a share of the trapped electrons", "neighbours": "O at 1.86, 1.87 and 1.90 Å; nearest metal In at 2.66 Å", "from_the_defect_Å": 3.66, "in_the_perfect_film": "O at 1.81, 1.82, 1.84 and 1.97 Å; nearest metal Zn at 3.07 Å", "moved_from_there_Å": 0.27, "s_electrons_gained_in_r²SCAN": 0.05, "initial-state_shift_in_r²SCAN_eV": -0.05, "of_which_the_change_from_the_perfect_film_eV": -0.27, "shift_with_the_hole_eV": {"r²SCAN": -0.62, "LAK": -0.68, "HSE06": -0.65}}], "other_atoms_within_4_Å": {"columns": "the atom (and its neighbours), its distance from the defect in Å, its initial-state shift in r²SCAN, and the change in that from the perfect film, in eV", "rows": ["In 19 (5 O and 1 H, was 6 O) 1.94 0.53 0.52", "O 154 (In2GaZn, was In2Zn) 2.56 0.05 0.19", "O 162 (Ga2Zn) 2.61 -0.25 -0.10", "Zn 71 (4 O) 2.66 -0.52 -0.23", "O 76 (In2Zn2) 2.75 0.20 0.26", "O 89 (In3Ga) 2.78 0.82 0.02", "O 96 (InGa2Zn, was In2Ga2Zn) 2.80 -0.39 -0.19", "O 161 (InGa2Zn) 2.98 0.34 0.02", "O 99 (In2Ga2) 3.03 0.48 -0.12", "O 113 (In3Zn) 3.04 -0.25 0.05", "In 17 (5 O) 3.19 0.26 0.14", "Ga 35 (5 O) 3.21 0.37 0.06", "O 121 (InGaZn) 3.32 -0.01 -0.16", "O 97 (In2Ga) 3.44 -0.39 -0.04", "Zn 50 (5 O) 3.45 -0.57 -0.49", "O 106 (InGaZn2) 3.55 -0.65 -0.88", "Ga 44 (4 O) 3.65 0.22 0.03", "In 6 (6 O) 3.70 0.05 -0.01"]}, "initial-state_shifts_in_r²SCAN_of_the_cell's_95_O": {"mean_change_from_the_perfect_film_of_the_12_within_4_Å_eV": -0.15, "greatest_eV": {"here": 0.95, "at_the_same_sites_in_the_perfect_film": 1.41}, "number_over_+0.8_eV": {"here": 2, "at_the_same_sites_in_the_perfect_film": 3}}, "rough_addition_to_the_shifts_beside_the_defect_if_it_were_alone,_with_no_background_or_free_carriers,_as_a_point_charge_in_the_film's_calculated_static_permittivity_eV": -0.2, "mean_seconds_for_one_hole_on_16_vCPUs,_with_the_last_two_starting_from_r²SCAN's_orbitals": {"the start in PBEsol": 279, "r²SCAN": 493, "LAK": 604, "HSE06": 3187}, "run_times": ["r²SCAN ground state, with core levels and field gradients, in VASP, 2 runs (168 atoms): 657 to 687 s each on 16 vCPUs (AMD EPYC, Intel Xeon).", "single points with a core hole in r²SCAN, then LAK, then HSE06, in VASP, 4 runs (168 atoms): 3,878 to 5,349 s each on 16 vCPUs (AMD EPYC, Intel Xeon).", "LAK ground state, with core levels and field gradients, in VASP (168 atoms): 549 s on 16 vCPUs (AMD EPYC).", "HSE06 ground state, with core levels and field gradients, in VASP (168 atoms): 3,464 s on 16 vCPUs (Intel Xeon)."]}